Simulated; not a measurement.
{"formula": "IF7", "space_group": "Aea2", "property": "band gap", "method": {"name": "HSE06, without phonons or spin–orbit coupling, but for the values that name the coupling", "program": "dft", "known_error": "In our tests on crystals of molecules or rare-gas atoms, HSE06's gap was 2 to 4.6 eV narrower than our G₀W₀'s and 3.8 narrower than one measured band gap, though 0.3 above one edge of absorption."}, "notes": ["The change that spin–orbit coupling makes to the gap is from HSE06 made self-consistent with it.", "Coordinates of k are in the reciprocal axes of the conventional cell."], "values": {"band_gap_eV": 4.24, "gap_type": "indirect", "valence_top_at": "zone-boundary point k = (0.5, 0.5, 0.5)", "conduction_bottom_at": "Γ", "least_direct_gap_eV": 4.33, "least_direct_gap_at": "Γ", "band_gap_with_spin_orbit_eV": 4.25, "least_direct_gap_with_spin_orbit_eV": 4.34}, "structure": {"cell": {"a": 8.797, "b": 8.452, "c": 5.93}, "sites": [["I", "4a", 0, 0, 0], ["F", "4a", 0, 0, 0.3152], ["F", "8b", 0.1004, 0.08, 0.745], ["F", "8b", 0.1044, 0.1825, 0.0907], ["F", "8b", 0.1676, 0.3736, 0.5114]], "relaxed_in": "r²SCAN+rVV10", "starting_structure": "a calculated one from the Materials Project"}, "ground_state": {"method": "r²SCAN+rVV10", "program": "dft", "energy_above_hull_meV_per_atom": 0, "band_gap_eV": 2.67, "band_gap_with_spin_orbit_eV": 2.68, "magnetic_order": "none"}, "run_times": {"this_property": ["HSE06 single point with band energies, 2 runs (16 atoms): 24 s (18 k-points, bands at 2 k-points) and 51 s (63 k-points, bands at 5 k-points) on 16 vCPUs (Intel Xeon).", "HSE06+SOC single point with band energies (16 atoms, 18 k-points, bands at 2 k-points): 3.2 min on 16 vCPUs (Intel Xeon).", "Together these used 71 vCPU-minutes."]}}